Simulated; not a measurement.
{"formula": "C10H9Br4N3Pt", "space_group": "P2_1/m", "property": "Bader charges", "method": {"name": "r²SCAN+rVV10, with Bader's analysis of the density", "program": "our DFT code", "known_error": "In our tests on over 100 crystals, our DFT code's and VASP's mean charges of an element differed by 0.01 e in the median, and by about 0.3 e at most, in perchlorates, where our DFT code's match a calculation with all the electrons."}, "notes": ["Sites are numbered by element in the order of the structure's list, and are given only where an element's atoms differ by 0.05 e or more.", "A Bader charge is not an oxidation state: in a salt it's usually smaller, and in an alloy it also counts how the atoms share the space.", "Our own script averages the atoms' charges, and gives any maximum of the density on a bond between two like atoms of a non-metal or metalloid to those atoms.", "The values leave out spin–orbit coupling."], "caution": "The crystal's structure or ground state is in some doubt; see the notes after the results.", "values": {"mean_charges_e": {"Pt": 0.9, "C": 0.3, "N": -1.28, "H": 0.15, "Br": -0.36}, "charges_of_unlike_sites_e": {"C1": 1.02, "C2": 0.02, "C3": 0.47, "C4": -0.01, "C5": 0.01, "H1": 0.47, "H2": 0.11, "H3": 0.12, "H4": 0.11, "H5": 0.1}, "mean_basin_volumes_Å3": {"Pt": 14.9, "C": 9.9, "N": 12.1, "H": 5.6, "Br": 35.2}}, "structure": {"cell": {"a": 6.662, "b": 14.237, "c": 7.822, "beta": 112.55}, "sites": [["Pt", "2e", 0.0221, 0.25, 0.3105], ["C", "4f", 0.1696, 0.1634, 0.0317], ["C", "4f", 0.2204, 0.0889, 0.9389], ["C", "4f", 0.2295, 0.0674, 0.2883], ["C", "4f", 0.2765, 0.0032, 0.0254], ["C", "4f", 0.2892, 0.5071, 0.2064], ["N", "2e", 0.1272, 0.25, 0.9479], ["N", "4f", 0.1624, 0.1501, 0.1996], ["H", "2e", 0.1293, 0.25, 0.8186], ["H", "4f", 0.2162, 0.1008, 0.8008], ["H", "4f", 0.2263, 0.0628, 0.4251], ["H", "4f", 0.3127, 0.5552, 0.9534], ["H", "4f", 0.338, 0.5728, 0.2808], ["Br", "2e", 0.3567, 0.25, 0.5972], ["Br", "2e", 0.6851, 0.25, 0.0237], ["Br", "4f", 0.1497, 0.6303, 0.5622]], "relaxed_in": "r²SCAN+rVV10", "starting_structure": "a measured one from the Crystallography Open Database"}, "ground_state": {"method": "r²SCAN+rVV10", "program": "our DFT code", "energy_above_hull_meV_per_atom": 215, "magnetic_order": "none"}, "notes_on_the_results": {"notes": ["The remaining notes are on the crystal's structure and ground state.", "In our tests on crystals of molecules, so narrow a gap in r²SCAN+rVV10 was typically 25 to 40% narrower than HSE06's."]}, "run_times": {"this_property": ["Our DFT code, r²SCAN+rVV10 single point with Bader charges (54 atoms, 60 k-points): 51 s on 16 vCPUs (Intel Xeon)."]}}